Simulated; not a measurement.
{"formula": "AuSbS3", "space_group": "P2_1/c", "property": "refractive index and optical absorption", "method": {"name": "r²SCAN+rVV10 by independent particles, moved to HSE06's gap, without excitons, local fields, phonons or spin–orbit coupling", "program": "dft", "known_error": "In our tests on 54 crystals with direct gaps over 1.2 eV, it missed the refractive index measured below the gap by 3% on average, while Abbe numbers were about a quarter too high, and absorption near the edge was often only half the measured."}, "notes": ["The onsets share the error of HSE06's gap. In our tests on 150 semiconductors to which it gave 1 to 4 eV, HSE06 missed the measured gap by 0.3 eV on average, and was up to about 1 eV too narrow in ionic ones.", "Coordinates of k are in the reciprocal axes of the conventional cell.", "The remaining notes are on the crystal's structure and ground state.", "Without spin–orbit coupling, a narrow gap in r²SCAN+rVV10 of a compound of Sb, Te, Hg or Tl can be too wide as well as too narrow."], "caution": "Some of these results are doubtful; see the notes after them.", "values": {"refractive_index_at_long_wavelengths": 3.01, "electronic_permittivity": 9.05, "refractive_index_at_589_nm": 3.84, "refractive_index_at_589_nm_by_polarisation": {"at 6° from c": 3.36, "along b": 3.91, "nearly perpendicular to the bc plane": 4.2}, "birefringence_at_long_wavelengths": 0.444, "birefringence_at_589_nm": 0.837, "abbe_number": null, "onset_of_direct_absorption_at_1_per_μm_eV": 1.8, "onset_above_band_gap_eV": 0.36, "onset_of_direct_absorption_at_10_per_μm_eV": 2.12, "direct_absorption_at_589_nm_per_μm": 9.3, "efficiency_of_an_ideal_solar_cell_0.5_μm_thick_by_direct_absorption_percent": 21.9}, "structure": {"cell": {"a": 8.609, "b": 6.119, "c": 11.309, "beta": 119.13}, "sites": [["Au", "4e", 0.0942, 0.229, 0.1038], ["Sb", "4e", 0.2785, 0.7225, 0.2757], ["S", "4e", 0.0126, 0.0321, 0.3298], ["S", "4e", 0.1989, 0.5964, 0.5476], ["S", "4e", 0.38, 0.1412, 0.7508]], "relaxed_in": "r²SCAN+rVV10", "starting_structure": "a calculated one from the Alexandria database"}, "ground_state": {"method": "r²SCAN+rVV10", "program": "dft", "energy_above_hull_meV_per_atom": 88, "magnetic_order": "none"}, "notes_on_the_results": {"notes": ["Every transition is moved up by 0.55 eV, which makes the least direct gap 1.50 eV, as in HSE06. The band gap in HSE06 is 1.44 eV, and without phonons nothing is absorbed between the two.", "The transition across r²SCAN+rVV10's least direct gap, at a point near k = (0.12, 0.03, −0.24), is forbidden or nearly so: its Kane energy 2|p|²/m is under 0.01 eV. The first transition at that point whose mean Kane energy is 1 eV or more lies 0.72 eV higher.", "Direct absorption that is under 1 per μm, but can still matter in a thick piece, begins at the least direct gap of 1.50 eV.", "The polarisations' onsets lie close together: their spread, from where one reaches 1 per μm to where all do, is 0.07 eV.", "Up to 8 eV, the mean ε₂, smoothed by 0.1 eV, has peaks of 11 at 3.7 eV and 6.3 at 7.6 eV.", "Light of 589 nm lies above the direct gap, so the index there is the real part of a complex one, which we haven't tested and which can change fast with the wavelength. The mean index rises by 0.0136 from 656 to 486 nm, for an Abbe number of 208.1, which doesn't count, since the crystal absorbs at or near those wavelengths.", "Sunlight (AM1.5G) offers 31.2 mA/cm² above the band gap of 1.44 eV, of which a film 500 nm thick on a mirror, with no reflection at its front, absorbs 21.0 by direct transitions. With only the radiative loss of a perfect absorber with that gap, a film's efficiency would be 21.9%.", "Local fields would lower the index and the absorption most for light polarised perpendicular to its chains. If p, d or f levels of Au and Sb form a band edge, spin–orbit coupling mixes them, which can brighten a weak or forbidden transition, though not one that parity forbids."]}, "run_times": {"this_property": ["HSE06 single point with band energies (20 atoms, 36 k-points, bands at 7 k-points): 39 s on 32 vCPUs (AMD EPYC).", "r²SCAN+rVV10 single point with independent-particle optics (20 atoms, 72 k-points, 36-point k-mesh for the optics, 198 bands, k·p interpolation between the k-points): 37 s on 16 vCPUs (AMD EPYC).", "r²SCAN+rVV10 single point with independent-particle optics (20 atoms, 72 k-points, 1 k-point for the optics, 31 empty bands): 27 s on 16 vCPUs (AMD EPYC).", "Together these used 38 vCPU-minutes."]}}